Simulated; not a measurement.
{"formula": "Cs2AgBiBr6", "space_group": "Fm-3m", "property": "cell", "units": {"volume": "Å³ per atom", "a": "Å"}, "notes": ["A calculated cell leaves out zero-point and thermal expansion, unless its method names them.", "The starting structure is a calculated one from the Materials Project, with 10 atoms in the primitive cell.", "A method without structure_from relaxed the crystal itself. Its time sums all of its runs on this crystal, with any search of magnetic orders. A method with structure_from starts from that ground state, whose runs its time leaves out, and so does one with relaxed_again_from, which then relaxes the crystal by its own method. Runs on elements and free atoms, which many crystals share, are mostly left out too. Machines differ, so like runs' times can differ severalfold. K-points are counted before symmetry."], "calculated": {"the local density approximation": [{"method": "LDA", "program": "our DFT code", "values": {"volume": 33.25, "a": 10.997}, "vCPU_hours": 0.097, "longest_run": "Our DFT code, LDA relaxation (10 atoms, 3×3×3 k-mesh, 5 steps): 32 s on 4 vCPUs (Intel Xeon)"}], "GGAs": [{"method": "AM05", "program": "VASP 6.6.1", "values": {"volume": 36.16, "a": 11.309}}, {"method": "BLYP", "program": "our DFT code", "values": {"volume": 40.78, "a": 11.771}, "vCPU_hours": 0.16, "longest_run": "Our DFT code, BLYP single point with band energies (10 atoms, 3×3×3 k-mesh, bands at 45 k-points): 42 s on 4 vCPUs (Intel Xeon)"}, {"method": "PBE", "program": "VASP 6.6.1", "values": {"volume": 37.78, "a": 11.475}}, {"method": "PBE", "program": "our DFT code", "values": {"volume": 37.81, "a": 11.478}, "vCPU_hours": 0.05, "longest_run": "Our DFT code, PBE relaxation (10 atoms, 3×3×3 k-mesh, 5 steps): 11 s on 4 vCPUs (AMD EPYC)"}, {"method": "PBEsol", "program": "our DFT code", "values": {"volume": 35.01, "a": 11.188}, "vCPU_hours": 0.11, "longest_run": "Our DFT code, PBEsol relaxation (10 atoms, 3×3×3 k-mesh, 6 steps): 20 s on 4 vCPUs (Intel Xeon)"}, {"method": "PBEsol", "program": "VASP 6.6.1", "values": {"volume": 34.96, "a": 11.183}}, {"method": "revPBE", "program": "our DFT code", "values": {"volume": 40.32, "a": 11.727}, "vCPU_hours": 0.1, "longest_run": "Our DFT code, revPBE relaxation (10 atoms, 3×3×3 k-mesh, 7 steps): 29 s on 4 vCPUs (Intel Xeon)"}, {"method": "RPBE", "program": "our DFT code", "values": {"volume": 41.12, "a": 11.805}, "vCPU_hours": 0.14, "longest_run": "Our DFT code, RPBE relaxation (10 atoms, 5×5×5 k-mesh, 2 steps): 27 s on 4 vCPUs (Intel Xeon)"}], "GGAs with dispersion forces": [{"method": "BEEF-vdW", "program": "VASP 6.6.1", "values": {"volume": 39.38, "a": 11.635}}, {"method": "optB86b-vdW", "program": "VASP 6.6.1", "values": {"volume": 35.77, "a": 11.269}}, {"method": "optB88-vdW", "program": "VASP 6.6.1", "values": {"volume": 36.34, "a": 11.327}}, {"method": "PBE+D3", "program": "our DFT code", "values": {"volume": 36.12, "a": 11.305}, "vCPU_hours": 0.04, "longest_run": "Our DFT code, PBE+D3 relaxation (10 atoms, 3×3×3 k-mesh, 5 steps): 10 s on 4 vCPUs (AMD EPYC)"}, {"method": "rev-vdW-DF2", "program": "VASP 6.6.1", "values": {"volume": 35.99, "a": 11.291}}, {"method": "revPBE+D3", "program": "our DFT code", "values": {"volume": 36.68, "a": 11.363}, "vCPU_hours": 0.13, "longest_run": "Our DFT code, revPBE+D3 relaxation (10 atoms, 3×3×3 k-mesh, 4 steps): 34 s on 4 vCPUs (Intel Xeon)"}, {"method": "rVV10", "program": "VASP 6.6.1", "values": {"volume": 36.8, "a": 11.375}}, {"method": "vdW-DF-cx", "program": "VASP 6.6.1", "values": {"volume": 35.44, "a": 11.234}}, {"method": "vdW-DF2", "program": "VASP 6.6.1", "values": {"volume": 39.89, "a": 11.686}}, {"method": "vdW-DF3-opt2", "program": "VASP 6.6.1", "values": {"volume": 35.58, "a": 11.248}}], "meta-GGAs": [{"method": "LAK", "program": "VASP 6.6.1", "values": {"volume": 37.75, "a": 11.472}}, {"method": "MS2", "program": "VASP 6.6.1", "values": {"volume": 36.17, "a": 11.311}}, {"method": "revTPSS", "program": "VASP 6.6.1", "values": {"volume": 36.57, "a": 11.352}}, {"method": "r²SCAN", "program": "our DFT code", "values": {"volume": 36.5, "a": 11.344}, "vCPU_hours": 0.12, "longest_run": "Our DFT code, r²SCAN relaxation (10 atoms, 5×5×5 k-mesh, 2 steps): 23 s on 4 vCPUs (Intel Xeon)"}, {"method": "r²SCAN", "program": "VASP 6.6.1", "values": {"volume": 36.47, "a": 11.341}}, {"method": "r²SCAN", "program": "ABINIT 10.8.3", "values": {"volume": 36.52, "a": 11.347}}, {"method": "r²SCAN+D3", "program": "our DFT code", "values": {"volume": 35.77, "a": 11.268}, "vCPU_hours": 0.19, "longest_run": "Our DFT code, r²SCAN+D3 relaxation (10 atoms, 5×5×5 k-mesh, 2 steps): 44 s on 4 vCPUs (Intel Xeon)"}, {"method": "r²SCAN+D4", "program": "our DFT code", "values": {"volume": 36.0, "a": 11.293}, "vCPU_hours": 0.16, "longest_run": "Our DFT code, r²SCAN+D4 relaxation (10 atoms, 3×3×3 k-mesh, 5 steps): 36 s on 4 vCPUs (Intel Xeon)"}, {"method": "r²SCAN+rVV10", "program": "our DFT code", "values": {"volume": 35.46, "a": 11.236}, "vCPU_hours": 0.36, "longest_run": "Our DFT code, r²SCAN+rVV10 single point (10 atoms, 3×3×3 k-mesh, spin-polarised): 66 s on 4 vCPUs (Intel Xeon)"}, {"method": "r²SCAN-L", "program": "VASP 6.6.1", "values": {"volume": 36.52, "a": 11.347}}, {"method": "SCAN", "program": "VASP 6.6.1", "values": {"volume": 36.04, "a": 11.297}}], "hybrid functionals": [{"method": "B3LYP", "program": "our DFT code", "values": {"volume": 39.49, "a": 11.646}, "vCPU_hours": 2.1, "longest_run": "Our DFT code, B3LYP relaxation (10 atoms, 16 k-points, 5 steps): 4.7 min on 16 vCPUs (Intel Xeon)"}, {"method": "HSE06", "program": "our DFT code", "values": {"volume": 37.17, "a": 11.413}, "vCPU_hours": 0.72, "longest_run": "Our DFT code, HSE06 relaxation (10 atoms, 16 k-points, 5 steps): 56 s on 16 vCPUs (Intel Xeon)"}, {"method": "HSE06", "program": "VASP 6.6.1", "values": {"volume": 37.12, "a": 11.409}}, {"method": "HSE06+D3", "program": "our DFT code", "values": {"volume": 35.09, "a": 11.197}, "vCPU_hours": 0.96, "longest_run": "Our DFT code, HSE06 single point with band energies (10 atoms, 3×3×3 k-mesh, bands at 3 k-points): 73 s on 16 vCPUs (Intel Xeon)"}, {"method": "HSEsol", "program": "our DFT code", "values": {"volume": 35.15, "a": 11.203}, "vCPU_hours": 0.79, "longest_run": "Our DFT code, HSEsol single point with band energies (10 atoms, 3×3×3 k-mesh, bands at 3 k-points): 80 s on 16 vCPUs (Intel Xeon)"}, {"method": "PBE0", "program": "our DFT code", "values": {"volume": 37.12, "a": 11.409}, "vCPU_hours": 0.75, "longest_run": "Our DFT code, PBE0 single point with band energies (10 atoms, 3×3×3 k-mesh, bands at 3 k-points): 87 s on 16 vCPUs (Intel Xeon)"}, {"method": "r²SCAN0", "program": "our DFT code", "values": {"volume": 36.33, "a": 11.327}, "vCPU_hours": 0.59, "longest_run": "Our DFT code, r²SCAN0 relaxation (10 atoms, 16 k-points, 4 steps): 64 s on 16 vCPUs (Intel Xeon)"}, {"method": "r²SCANh", "program": "our DFT code", "values": {"volume": 36.42, "a": 11.336}, "vCPU_hours": 0.52, "longest_run": "Our DFT code, r²SCANh relaxation (10 atoms, 16 k-points, 4 steps): 50 s on 16 vCPUs (AMD EPYC)"}]}, "without_a_value": [{"methods": ["OFR2 in VASP"], "why": "Our set-up doesn't run it."}, {"methods": ["AFQMC on the volume"], "why": "Our set-up doesn't run it: The RPA that corrects AFQMC could outlast the 20 hours that a run is given here. That limit goes by the cell's volume and electrons, the number of its symmetry operations, and an estimate of its k-mesh, which changes in steps, so that a slightly larger cell can be within it. It is reached sooner with the d shell of Ag or Bi."}]}